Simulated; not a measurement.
{"formula": "V6SiC4", "space_group": "Cmcm", "property": "optical response and colour of a metal", "method": {"name": "r²SCAN", "program": "dft", "known_error": "In our tests on 21 metals, its reflectance near 633 nm missed the measured one by 4 percentage points in the median, but by 19 to 28 in copper, TiN and AuAl₂, and in an earlier test by 38 in VN."}, "notes": ["The spectrum is that of independent particles, without local fields or spin–orbit coupling. The free electrons' damping isn't calculated, but taken as 0.1 eV. The transitions between bands are smeared by 0.1 eV, and their lifetimes, which would smooth peaks and dips, are left out.", "A reflectance is a flat surface's at normal incidence, and the colour is that of its mirror reflection in daylight. They and ε are means over polarisations. The film is free-standing and has that mean ε, and the sunlight is AM1.5G. The sphere is far smaller than the wavelength, and a value for a range is a mean over photon energy.", "The lowest plasmon is taken as the first energy at which ε₁ rises through zero with an ε₂ under 2, or under 5 if that zero is sharp. The strongest peak of energy loss can lie far higher. Over 8 eV ε₁ often grazes zero, so the plasmon can be many eV wide, and another zero could have counted. Its energy hasn't been tested against measurement."], "values": {"unscreened_plasma_energy_of_free_electrons_eV": 2.86, "least_unscreened_plasma_energy_over_polarisations_eV": 2.18, "polarisation_of_plasmon_and_onset": "along a", "lowest_plasmon_eV": 23.35, "interband_onset_eV": null, "reflectance_percent": {"450 nm": 47, "550 nm": 50, "633 nm": 53, "650 nm": 54}, "permittivity_at_633_nm": {"ε1": 0.11, "ε2": 19}, "interband_ε2": {"0.5 eV": 79, "0.75 eV": 68, "1 eV": 49, "1.25 eV": 36, "1.5 eV": 27, "2 eV": 18, "3 eV": 15, "5 eV": 11}, "colour_CIELAB": {"L*": 76, "a*": 1, "b*": 3, "C*": 4}, "sunlight_absorbed_by_an_opaque_piece_percent": 42, "daylight_through_a_10_nm_film_percent": 25, "width_of_hyperbolic_range_eV": 0.0, "absorption_of_a_small_sphere_in_water_um2_per_um3": {"400 to 700 nm": 14, "700 to 1350 nm": 4.8}, "mean_interband_ε2_from_800_to_2500_nm": 51}, "structure": {"cell": {"a": 2.99, "b": 9.808, "c": 15.241}, "sites": [["V", "4a", 0, 0, 0], ["V", "4c", 0, 0.1413, 0.25], ["V", "8f", 0, 0.2786, 0.5804], ["V", "8f", 0, 0.4607, 0.1513], ["Si", "4c", 0, 0.8339, 0.25], ["C", "8f", 0, 0.0894, 0.1231], ["C", "8f", 0, 0.3613, 0.0402]], "relaxed_in": "r²SCAN", "starting_structure": "a calculated one from the Alexandria database"}, "ground_state": {"method": "r²SCAN", "program": "dft", "energy_above_hull_meV_per_atom": 43, "magnetic_order": "none"}, "notes_on_the_results": {"notes": ["The DFT code found the electrons' ground state again for the spectrum, with its own PAW datasets, at the structure that an earlier build had relaxed. The spectrum's ε₁ includes, at each photon energy, the part from the empty bands above those that are summed, and from the atoms' cores where their datasets allow that.", "The free electrons' plasma energy is 2.86 eV (3.3 along a, 3.0 along b and 2.2 along c). The plasmon is given for light polarised along a, where the crystal conducts best. That polarisation's ε₁ first rises through zero at 1.35 eV, but with an ε₂ of 33 that is too damped to count as a plasmon. The lowest zero that is sharp, or has little loss, is the plasmon at 23.35 eV.", "For light polarised along a, the ε₂ of the transitions between bands is already over 1 at 0.3 eV, the lowest energy that is looked at, so no onset is given. A clear window, in which it stays under 1 just above the plasmon, is looked for only where the plasmon lies under 5 eV.", "At 633 nm, by axis, ε is −2.6 + 19i along a, 1.1 + 18i along b and 1.8 + 19i along c. Depending on the polarisation, it reflects 55% along a, 51% along b and 52% along c, a contrast of 4 points.", "The absorption of a small sphere of it in water has no strong, clear peak between 0.5 and 5 eV, but rises to 42 μm² per μm³ by 5 eV. The sphere's plasmon needs ε₁ near −3.5 and a small ε₂.", "From 5.19 eV to 6.02 eV, ε₁ is negative for one polarisation and positive for another, and that is the widest of several such stretches. But to count as hyperbolic it has to be larger in size than ε₂ in both, and no such range is 0.05 eV wide. Within that stretch it comes nearest at 5.72 eV, where ε is 0.77 + 10i along a, −0.31 + 11i along b and −1.1 + 11i along c."]}, "run_times": {"this_property": ["r²SCAN single point with independent-particle optics (22 atoms, 300 k-points, 139 empty bands, k·p interpolation between the k-points): 2.5 min on 16 vCPUs (Intel Xeon)."]}}